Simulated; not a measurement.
{"formula": "TiTe", "space_group": "Pnma", "property": "relaxed structure and formation energy", "method": {"name": "r²SCAN", "program": "dft", "known_error": "On compounds other than oxides and halides in our tests, it missed measured formation enthalpies by 0.06 eV per atom and volumes by 1.6% on average. Its competing phases and elements may have used any of our builds. Put on one zero, their energies agreed within 0.13 meV per atom in nine of ten, but about one magnetic run in fifty ended in another state."}, "notes": ["A learned potential took the relaxation's first steps, and DFT finished it. No distortion of lower symmetry was looked for, except any that an order of spins or orbitals brings, so the crystal may be unstable against one.", "The values with spin–orbit coupling rest on a further run, with no atom moved and the spins started along c. All the others leave it out.", "The hull is built from a list of measured and predicted phases of these elements, in the same method. Most of those were relaxed by a learned potential and then loosely by DFT, which in a few left the potential's cell as it was.", "In our tests the cohesive energies of 22 transition metals missed by 0.4 eV per atom on average, and a compound carries its elements' errors in proportion.", "The states at the Fermi level are averaged over about 0.1 eV.", "The formation energy is relative to ω-Ti (lower in r²SCAN than its usual form) and trigonal Te.", "r²SCAN can give a metal moments that are too large, or that the real one lacks, and can choose the wrong order."], "structure": {"cell": {"a": 6.81, "b": 3.855, "c": 6.85}, "sites": [["Ti", "4c", 0.0069, 0.25, 0.2], ["Te", "4c", 0.2167, 0.25, 0.581]], "relaxed_in": "r²SCAN", "before_relaxation": {"source": "a calculated one from the Open Quantum Materials Database", "space_group": "Pnma", "cell": {"a": 6.738, "b": 3.756, "c": 6.742}, "sites": [["Ti", "4c", 0.0074, 0.25, 0.1833], ["Te", "4c", 0.2056, 0.25, 0.5803]]}}, "values": {"formation_energy_eV_per_atom": -0.779, "energy_above_hull_meV_per_atom": 42, "cohesive_energy_eV_per_atom": 4.26, "band_gap_eV": 0.0, "states_at_fermi_level_per_eV_per_atom": 0.54, "unenhanced_sommerfeld_coefficient_mJ_per_K2_per_mol_of_atoms": 1.28, "density_g_per_cm3": 6.48, "volume_Å3_per_atom": 22.48, "magnetic_order": "antiferromagnetic", "kind_of_order_is_decided_in_this_method": true, "net_moment_μB_per_formula_unit": 0.0, "formation_energy_with_spin_orbit_eV_per_atom": -0.769, "band_gap_with_spin_orbit_eV": 0.0, "states_at_fermi_level_with_spin_orbit_per_eV_per_atom": 0.54, "dimensions_of_bonding": 3, "is_polar": false, "nearest_neighbours_Å": {"Ti–Te": 2.76}, "neighbours": {"Ti": "6 Te at 2.76 to 2.98 Å and 4 Ti (2 at 3.35 and 2 at 3.47 Å) [TiTe₆ octahedron, angles 78 to 106°]", "Te": "6 Ti at 2.76 to 2.98 Å"}, "lowest_mixture_of_other_formulas": [{"formula": "Ti5Te4", "space_group": "I4/m", "share_of_atoms": 0.562, "formation_energy_eV_per_atom": -0.788, "structure_is_from": "the Materials Project"}, {"formula": "Ti3Te4", "space_group": "C2/m", "share_of_atoms": 0.438, "formation_energy_eV_per_atom": -0.864, "structure_is_from": "the Materials Project"}], "energy_above_that_mixture_meV_per_atom": 42}, "measured": ["Measured on TiTe (P63/mmc): volume 20.34 Å³/atom (diffraction)."], "notes_on_the_results": {"notes": ["Through its 6 Te, Ti shares faces with 2 Ti, edges with 6 Ti, and corners with 12 Ti (Ti–Te–Ti 125 to 138°).", "Another structure of this formula, one from OQMD in space group P4/nmm, lies 10 meV per atom above the crystal."]}, "run_times": {"relaxation_and_ground_state": ["The learned potential PET-MAD, first guess at the structure, which DFT may not use (8 atoms): 10 s on 4 vCPUs (Intel Xeon).", "r²SCAN single point, 13 runs (8 atoms): from 10 s (54 k-points, spin-polarised) to 37 s (240 k-points, spin-polarised, light settings) on 4 vCPUs (AMD EPYC), summing to 5.0 min.", "r²SCAN single point, 20 runs (spin-polarised): from 10 s (8 atoms, 270 k-points, light settings) to 41 s (16 atoms, 256 k-points) on 16 vCPUs (AMD EPYC), summing to 6.3 min.", "r²SCAN relaxation, 10 runs (spin-polarised): from 14 s (8 atoms, 224 k-points, 5 steps) to 2.2 min (8 atoms, 224 k-points, 11 steps) on 16 vCPUs, summing to 7.6 min.", "r²SCAN single point (8 atoms, 270 k-points, spin-polarised, light settings): 65 s on 16 vCPUs (AMD EPYC).", "r²SCAN single point with band energies (8 atoms, 512 k-points, bands at 225 k-points, spin-polarised): 42 s on 16 vCPUs (AMD EPYC).", "r²SCAN single point with density of states (8 atoms, 108 k-points, 864-point k-mesh for the density of states, spin-polarised): 12 s on 16 vCPUs (AMD EPYC).", "r²SCAN+SOC single point with density of states (8 atoms, 108 k-points, 864-point k-mesh for the density of states): 2.7 min on 16 vCPUs (AMD EPYC).", "Together these used 5.3 vCPU-hours."]}}